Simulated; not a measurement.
{"formula": "GaS", "space_group": "P6_3/mmc", "property": "point defect", "of": {"defect": "interstitial H"}, "method": {"name": "r²SCAN+rVV10 supercell at one k-point, searched from several starting structures in PBEsol, corrected for its size, and set against HSE06's band edges", "program": "VASP 6.6.1, with our DFT code for the band edges and the permittivity, and pydefect 0.10.1 for the correction", "known_error": "Hydrogen's levels were 0.07 eV from measured ones on average in eight semiconductors; formation energies were 0.5 eV off for Schottky and Frenkel pairs, nearly all in halides, and a like calculation of neutral oxygen vacancies was 0.8 eV off."}, "notes": ["Charges from +1 to −1 were calculated, in a supercell of 56 atoms whose images lie 9.5 Å apart. There, at one mean-value k-point, away from Γ, VASP relaxed 13 defect structures with PBEsol, and then, with r²SCAN+rVV10, the best at each charge that the defect held. A relaxation stops, often at its first step in the second functional, once it is predicted to gain under 4 meV more in the first or 8 meV in the second, and that gain is counted. One that runs out of steps may have up to 50 meV left. The size correction (after Kumagai and Oba) uses a static permittivity of 5.4 to 9.5 by axis.", "H₂ is taken as no richer than at 1000 K and 1 bar, and all else is at 0 K. Steam and hydrogen's other gaseous compounds are counted only as solids at 0 K, so in a crystal that hydrogen reduces easily the true formation energy is higher.", "Only the nearest neighbours are listed, so longer bonds may be left out.", "The remaining notes are on the crystal's structure and ground state.", "The gap in r²SCAN+rVV10 is typically 20 to 30% too narrow, by our tests."], "structure": {"cell": {"a": 3.581, "c": 15.507}, "sites": [["Ga", "4e", 0, 0, 0.1714], ["S", "4f", "1/3", "2/3", 0.1024]], "relaxed_in": "r²SCAN+rVV10", "starting_structure": "a calculated one from the Materials Project"}, "values": {"host_band_gap_eV": 2.4, "stable_charges": [1, -1], "transition_levels": [{"charges": "+1/-1", "above_valence_band_eV": 1.17, "below_conduction_band_eV": 1.23}], "formation_energy_with_fermi_level_at_valence_band_top_eV": {"+1": 0.83, "0": 2.29, "-1": 3.18}, "formation_energy_with_fermi_level_in_mid_gap_eV": 1.98, "growth_for_these_energies": {"favours_the_defect": "most", "chemical_potentials_from_elements_at_0_K_eV": {"H": -0.71}, "in_equilibrium_with": ["H₂ gas at 1000 K and 1 bar"]}, "capture_of_a_carrier": {"charge_before": 0, "captures": "hole", "zero_phonon_line_eV": 1.46, "relaxation_energy_eV": 1.69, "mean_phonon_energy_meV": null, "huang_rhys_factor": null, "classical_barrier_to_nonradiative_capture_eV": null, "emission_peak_if_radiative_eV": null, "emission_width_at_300_K_eV": null}}, "ground_state": {"method": "r²SCAN+rVV10", "program": "our DFT code", "energy_above_hull_meV_per_atom": 0, "magnetic_order": "none"}, "notes_on_the_results": {"notes": ["Aligned by the mean electrostatic potential, HSE06's valence-band top lies 0.28 eV below r²SCAN+rVV10's, and its conduction-band bottom 0.21 eV above r²SCAN+rVV10's, whose gap is 1.91 eV with the supercell's settings. Unless it is said below, a deep level stays put while those edges move, so its depth changes by that edge's shift.", "The level (+1/−1) takes more than one electron at once (negative U), and there the charge 0 lies 0.29 eV higher.", "At a charge of +1, it has 1 S at 1.37 Å. At a charge of −1, it has 3 Ga at 1.90 to 2.24 Å.", "At a charge of 0 the defect can capture a hole from the valence-band top, which frees 1.46 eV. The atoms then rearrange, by 5.6 amu^½ Å in mass-weighted distance, and give 1.69 eV to phonons, which is more than that, so it gives off no light. Of that relaxation, 0.16 eV is the correction for the cell's size, mostly for the ions' polarisation beyond it. The motion and its forces are only those within the cell. An atom moves by 1.5 Å or more, so that distance is too long if a like site lies nearer. By the forces that set off that motion, the phonons' mean energy is 17 meV, and so the Huang–Rhys factor is 98. The two states' parabolas cross 0.01 eV up, which is the classical barrier to capture without light. Any error in HSE06's gap passes into these energies. This capture is at the level (+1/0), 1.46 eV above the valence-band top and 0.94 eV below the conduction-band bottom. That isn't among the levels above, since the state at a charge of 0 misses being stable by 0.29 eV where it comes nearest. In that state, with one unpaired electron and 62% of the atoms' spin on one H, two S and two Ga, it has 6 Ga at 2.08 to 2.50 Å. One pair of parabolas doesn't describe so long a move, so the phonons' energy, the Huang–Rhys factor and the barrier can't be trusted. In our tests in GaN, this method's emission peaks were 0.15 to 0.9 eV too low."]}, "run_times": {"this_property": ["Our DFT code, r²SCAN single point, 2 runs (8 atoms): 4 s (98 k-points) and 6 s (363 k-points) on 4 vCPUs (Intel Xeon 6975P-C).", "Our DFT code, r²SCAN single point with band energies, 5 runs (8 atoms): from 4 s (98 k-points, bands at 17 k-points) to 8 s (98 k-points, bands at 15 k-points) on 4 vCPUs, summing to 27 s.", "Our DFT code, HSE06 single point with band energies, 2 runs (8 atoms, 98 k-points): 15 s (bands at 1 k-point) and 34 s (bands at 2 k-points) on 16 vCPUs.", "Our DFT code, r²SCAN DFPT Γ-point phonons, permittivity and Born charges with their ground state (8 atoms, 128 k-points, 128-point k-mesh for the density and further k-points of its own for the field's response): 15 s on 16 vCPUs (AMD EPYC).", "pydefect, finite-size charge corrections, 15 runs: 2 to 4 s each on 4 vCPUs (Intel Xeon), summing to 37 s.", "Its runs, timed or not, include those on the perfect crystal, and any on an element, but not those behind its hull of competing phases."]}}